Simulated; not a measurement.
{"formula": "PbCl2", "space_group": "Cmce", "property": "relaxed structure and ground state", "method": {"name": "RPBE", "program": "dft", "in_general": "The crystal is relaxed with density functional theory in a plane-wave PAW code, using RPBE, a GGA functional, with spin. DFT starts from a learned potential's guess (PET-MAD or PET-OMat) where that lies near the starting structure, and from the starting structure too where the guess goes far. A few collinear magnetic orders are tried wherever a moment survives, and the relaxation keeps the starting symmetry unless such an order lowers it. All this is at 0 K, for perfectly ordered crystals, without zero-point energy, spin–orbit coupling, a Hubbard U or long-range dispersion forces.", "caveats": ["Spin–orbit coupling, which is left out, may narrow this gap. In our tests on 186 insulators with lead, pooled over methods from PBE and r²SCAN to hybrids and G₀W₀, it took 0.3 eV off the gap in the median, and up to 1.4."]}, "structure": {"cell": {"a": 4.485, "b": 7.753, "c": 14.381}, "sites": [["Pb", "4a", 0, 0, 0], ["Cl", "8f", 0, 0.1664, 0.3966]], "relaxed_in": "RPBE", "starting_structure": "a measured one from the Crystallography Open Database", "before_relaxation": {"space_group": "Pnma", "cell": {"a": 7.608, "b": 4.525, "c": 9.03}, "sites": [["Pb", "4c", 0.2383, 0.25, 0.0956], ["Cl", "4c", 0.0232, 0.25, 0.837], ["Cl", "4c", 0.139, 0.25, 0.4258]]}}, "values": {"volume_Å3_per_atom": 41.67, "density_g_per_cm3": 3.69, "formation_energy_eV_per_atom": -1.177, "band_gap_eV": 3.18, "least_direct_gap_eV": 3.63, "magnetic_order": "none"}, "measured": ["The calculation began from the structure of COD 9009195 (Wyckoff, Crystal Structures, volume 1, 1963)."], "notes_on_the_results": {"notes": ["Relaxed PbCl₂: space group Cmce, 6 atoms in the primitive cell, 41.67 Å³ per atom, 3.69 g/cm³", "The crystal began in space group Pnma with 12 atoms in the primitive cell, and ended within 0.03 Å of this higher symmetry.", "Neighbours: Pb has 6 Cl at 2.98 Å [PbCl₆ octahedron, angles 83 to 97°]. Cl has 3 Pb at 2.98 Å.", "The strongest bonds, judged by their lengths, form layers, and the shortest contact between those is Cl–Cl at 4.78 Å.", "DFT ends in this structure from a learned potential's guess, which lay near the starting structure.", "Formation energy: −1.177 eV per atom, from fcc Pb (space group Fm-3m) and Cl₂ molecules.", "Magnetism: no moments survive from a start with parallel spins.", "Band gap (RPBE): 3.18 eV, indirect, from a point near k = (0.66, 0, 0) to Γ. The least direct gap is 3.63 eV, at Γ. Spin–orbit coupling, which is left out, may narrow this gap. In our tests on 186 insulators with lead, pooled over methods from PBE and r²SCAN to hybrids and G₀W₀, it took 0.3 eV off the gap in the median, and up to 1.4. Here k is in the reciprocal axes of the conventional cell."]}, "run_times": {"this_calculation": ["RPBE single point, 2 runs (spin-polarised): 6 s (6 atoms, 42 k-points) and 10 s (12 atoms, 45 k-points) on 4 vCPUs (AMD EPYC).", "RPBE relaxation, unconverged (12 atoms, 45 k-points, 30 steps): 1.9 min on 4 vCPUs (AMD EPYC).", "RPBE relaxation, 3 runs: from 8 s (12 atoms, 24 k-points, 2 steps) to 20 s (6 atoms, 42 k-points, 6 steps) on 4 vCPUs (AMD EPYC), summing to 42 s.", "RPBE relaxation (12 atoms, 80 k-points, 2 steps): 9 s on 16 vCPUs (Intel Xeon).", "RPBE single point with band energies, 2 runs (6 atoms, 42 k-points): 3 s (bands at 13 k-points) and 7 s (bands at 85 k-points) on 4 vCPUs (AMD EPYC).", "Together these used 14 vCPU-minutes."]}}